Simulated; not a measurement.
{"material": "amorphous Si₅₂Y₂₉K₁₃Ca₆ oxide", "family": "silicate glasses and oxynitrides", "design": {"base": "Si", "second": "K", "second_percent": 13, "third": "Ca", "third_percent": 6, "fourth": "Y", "fourth_percent": 29, "nitrogen": 0}, "nominal_atomic_percent": {"Ca": 2.31, "K": 5.0, "O": 61.54, "Si": 20.0, "Y": 11.15}, "method": "One cell of this glass, which learned potentials quenched from the melt and DFT then relaxed. One cell's values scatter about the glass's. Springs kept the hot anions from pairing. So fast a quench leaves more disorder than a real glass has, and the composition may really crystallise or unmix. VASP then calculated the cells in r²SCAN+rVV10 at one k-point, without spin. A learned potential proposes how the ions follow a strain or a field, and directions in which it slides are pinned. That can leave one cell's modulus a fifth too high. The moduli are Voigt's averages, an upper bound. Neighbours are counted within 1.32 times the cation's usual distance to its three nearest anions, and their means are over the cations. The mean bond length averages each kind of bond's median. The formation energy is from the elements' crystals and molecules, with no correction. The electrons' responses are plain r²SCAN's. The spectrum is of independent electrons on a finer mesh, with the empty bands raised by HSE06's shift. Tauc's line is fitted where α is 30,000 to 200,000 per cm, and no gap is given where it ends well below the cells' lowest transitions. The index is at 633 nm, from ε∞ in a finite field, with that spectrum's dispersion.", "check_against_measurements": {"summary": "Against measurements on dense films and bulk glasses of oxides and oxynitrides, this method's mean error, and its root-mean-square error in a change, were: density 1% low and 5% (45 cases); Young's modulus 18% low and 21% (29 cases); index 1% high and 3% (34 cases); dielectric constant κ 3% low and 37% (76 cases); Tauc gap 13% low and 23% (31 cases, and 1 with no value). Over amorphous materials of all sorts, they were 1% high and 2% for 50 bond lengths, and 1% high and 13% for 53 coordination numbers. No formation energy or thermal conductivity was compared.", "properties": {"density": {"bar": "met", "least_change_taken_as_resolved": "12%"}, "Young's modulus": {"bar": "missed, with an error in a change of 21% (23% among films), against a bar of 11% and 64% for predicting no change", "least_change_taken_as_resolved": "26%"}, "refractive index": {"bar": "missed, with an error in a change of 4.1% among films, against a bar of 3.5% and 19% for predicting no change", "least_change_taken_as_resolved": "7%"}, "dielectric constant κ": {"bar": "missed, with an error in a change of 37% (45% among films), against a bar of 15% and 90% for predicting no change", "least_change_taken_as_resolved": "45%"}, "Tauc gap": {"bar": "missed, with an error in a change of 23%, against a bar of 9% and 39% for predicting no change", "least_change_taken_as_resolved": "26%"}, "mean bond length": {"bar": "missed, with an error in a change of 2.7% among films, against a bar of 2% and 22% for predicting no change", "least_change_taken_as_resolved": "4%"}, "mean coordination number": {"bar": "missed, with an error in a change of 13% (15% among films), against a bar of 10% and 69% for predicting no change", "least_change_taken_as_resolved": "17%"}}}, "atoms_in_the_cell": {"Ca": 2, "K": 5, "O": 61, "Si": 20, "Y": 11}, "density_g_per_cm3": 3.227, "youngs_modulus_gpa": 74.346, "mean_coordination": 5.368, "mean_bond_length_angstrom": 2.184, "formation_energy_ev_per_atom": -3.256, "static_dielectric_constant": 8.242, "refractive_index": 1.638, "tauc_gap_ev": 6.767, "bulk_modulus_gpa": 60.481, "shear_modulus_gpa": 28.702, "electronic_dielectric_constant": 2.641, "hse06_gap_between_levels_at_gamma_ev": 6.012, "failures": [], "structure_from_the_learned_potential": {"cubic_cell_side_angstrom": 11.324, "positions_angstrom": {"Ca": [[2.135, 7.103, 10.384], [2.283, 3.804, 3.0]], "K": [[6.278, 3.819, 5.56], [10.415, 10.076, 6.07], [7.821, 4.586, 9.711], [5.565, 0.811, 1.841], [11.152, 8.835, 2.57]], "O": [[0.119, 2.567, 6.741], [5.815, 7.082, 4.976], [5.261, 10.765, 7.691], [8.671, 3.004, 1.594], [5.209, 6.063, 1.644], [6.577, 4.082, 2.846], [8.98, 5.228, 2.973], [6.734, 1.995, 7.357], [9.179, 1.591, 8.328], [1.982, 5.354, 0.509], [2.726, 10.597, 9.577], [1.798, 2.062, 1.483], [6.015, 9.545, 3.87], [1.776, 11.06, 5.714], [4.046, 4.733, 7.007], [3.723, 8.596, 10.876], [2.907, 7.925, 7.978], [0.242, 4.235, 2.198], [2.314, 2.166, 4.663], [1.059, 7.639, 6.028], [3.884, 5.758, 9.625], [0.82, 9.447, 7.947], [4.254, 4.832, 3.884], [6.006, 6.026, 8.225], [6.619, 8.943, 6.369], [9.651, 6.886, 9.845], [1.966, 6.733, 3.811], [7.135, 7.652, 2.389], [10.865, 6.434, 0.856], [3.189, 1.338, 7.775], [9.459, 10.734, 9.949], [9.241, 8.535, 0.528], [11.205, 1.106, 4.501], [1.629, 5.084, 5.664], [7.936, 10.978, 7.162], [0.35, 0.055, 0.835], [1.986, 3.341, 8.912], [0.345, 8.417, 10.816], [10.336, 3.537, 4.533], [8.437, 5.178, 5.482], [4.013, 8.847, 5.623], [11.215, 4.024, 11.015], [3.458, 1.766, 10.343], [7.328, 0.85, 10.155], [7.579, 5.445, 0.862], [0.553, 6.778, 8.473], [5.205, 10.78, 10.699], [3.002, 10.893, 0.877], [0.864, 1.148, 9.305], [9.556, 7.426, 7.252], [10.03, 4.895, 8.219], [10.674, 6.215, 4.616], [6.478, 7.642, 11.157], [7.495, 10.252, 1.875], [4.283, 3.609, 1.583], [8.579, 8.859, 4.133], [6.92, 9.146, 8.921], [1.785, 11.309, 3.099], [9.005, 1.673, 5.801], [9.793, 1.967, 10.626], [5.145, 3.595, 9.253]], "Si": [[1.524, 0.745, 4.518], [1.317, 7.946, 7.614], [3.692, 10.226, 10.851], [8.0, 4.359, 2.036], [5.52, 8.679, 5.14], [6.617, 6.761, 1.167], [10.302, 7.593, 11.16], [8.119, 1.284, 7.107], [4.79, 4.98, 8.453], [0.924, 6.377, 4.965], [8.897, 0.919, 9.834], [1.778, 0.444, 1.519], [0.409, 5.063, 0.831], [2.365, 1.705, 9.148], [5.08, 4.673, 2.503], [10.221, 6.474, 8.365], [10.514, 2.239, 5.468], [7.413, 9.141, 3.027], [6.688, 10.016, 7.597], [9.612, 4.97, 4.425]], "Y": [[7.606, 9.754, 11.047], [0.367, 10.449, 10.032], [3.028, 10.311, 7.261], [3.688, 6.431, 5.323], [8.123, 7.284, 5.676], [3.412, 3.904, 10.913], [5.373, 1.268, 9.102], [10.97, 3.102, 8.988], [2.313, 3.261, 6.613], [10.746, 2.357, 1.212], [5.198, 7.742, 9.403]]}}, "structure_relaxed_by_dft": {"cubic_cell_side_angstrom": 11.283, "positions_angstrom": {"Ca": [[2.137, 7.078, 10.51], [2.258, 3.759, 3.032]], "K": [[6.229, 3.859, 5.548], [10.374, 10.056, 6.086], [7.75, 4.607, 9.641], [5.612, 0.923, 1.787], [11.207, 8.806, 2.58]], "O": [[0.124, 2.555, 6.697], [5.771, 7.068, 4.926], [5.241, 10.718, 7.673], [8.629, 3.017, 1.582], [5.166, 6.05, 1.61], [6.551, 4.1, 2.837], [8.934, 5.266, 2.963], [6.688, 1.996, 7.306], [9.133, 1.608, 8.297], [1.991, 5.302, 0.614], [2.726, 10.559, 9.546], [1.785, 2.042, 1.517], [5.997, 9.562, 3.866], [1.673, 10.972, 5.708], [3.938, 4.781, 6.977], [3.702, 8.57, 10.891], [2.993, 7.907, 8.043], [0.203, 4.194, 2.24], [2.37, 2.075, 4.651], [1.276, 7.377, 6.088], [3.824, 5.738, 9.625], [0.853, 9.331, 7.905], [4.215, 4.823, 3.852], [5.928, 6.039, 8.179], [6.583, 8.902, 6.346], [9.619, 6.863, 9.818], [1.91, 6.82, 3.717], [7.07, 7.678, 2.36], [10.83, 6.392, 0.866], [3.19, 1.322, 7.717], [9.416, 10.68, 9.881], [9.179, 8.492, 0.561], [11.17, 1.145, 4.421], [1.621, 4.903, 5.341], [7.91, 10.943, 7.124], [0.369, 0.028, 0.807], [1.975, 3.313, 8.863], [0.336, 8.393, 10.819], [10.247, 3.548, 4.514], [8.379, 5.195, 5.482], [3.98, 8.843, 5.6], [11.213, 3.978, 10.999], [3.434, 1.741, 10.304], [7.301, 0.877, 10.128], [7.546, 5.461, 0.842], [0.611, 6.697, 8.525], [5.21, 10.722, 10.648], [3.036, 10.876, 0.897], [0.852, 1.107, 9.206], [9.614, 7.419, 7.224], [9.998, 4.87, 8.186], [10.617, 6.232, 4.632], [6.426, 7.634, 11.083], [7.489, 10.281, 1.875], [4.288, 3.564, 1.562], [8.555, 8.845, 4.12], [6.925, 9.106, 8.884], [1.759, 11.198, 3.09], [8.974, 1.651, 5.759], [9.791, 1.929, 10.606], [5.091, 3.591, 9.181]], "Si": [[1.508, 0.701, 4.495], [1.409, 7.833, 7.651], [3.691, 10.195, 10.83], [7.968, 4.382, 2.022], [5.488, 8.665, 5.107], [6.568, 6.769, 1.141], [10.249, 7.56, 11.151], [8.083, 1.292, 7.069], [4.71, 4.994, 8.421], [0.934, 6.301, 4.865], [8.869, 0.918, 9.798], [1.78, 0.423, 1.523], [0.405, 5.016, 0.875], [2.355, 1.675, 9.093], [5.048, 4.662, 2.475], [10.226, 6.445, 8.356], [10.47, 2.245, 5.424], [7.391, 9.153, 3.013], [6.672, 9.978, 7.568], [9.552, 4.987, 4.417]], "Y": [[7.559, 9.721, 11.013], [0.359, 10.39, 9.976], [3.007, 10.275, 7.223], [3.646, 6.44, 5.262], [8.124, 7.297, 5.678], [3.368, 3.87, 10.882], [5.351, 1.273, 9.06], [10.94, 3.082, 8.967], [2.307, 3.226, 6.559], [10.687, 2.314, 1.252], [5.126, 7.769, 9.332]]}}, "run_times": ["melt and quench on the learned potential PET-MAD-S 1.6, 6 runs (98 to 101 atoms): 3,603 to 6,232 s each on 4 vCPUs (AMD EPYC, Intel Xeon).", "r²SCAN+rVV10 relaxation in VASP, 6 runs (98 to 101 atoms): 433 to 693 s each on 16 vCPUs (AMD EPYC, Intel Xeon).", "r²SCAN response to a field in VASP, 4 runs (99 to 101 atoms): 733 to 1,878 s each on 16 vCPUs (AMD EPYC, Intel Xeon).", "r²SCAN+rVV10 force constants in VASP, 4 runs (99 to 101 atoms): 559 to 700 s each on 16 vCPUs (AMD EPYC, Intel Xeon).", "r²SCAN+rVV10 elastic constants in VASP, 6 runs (98 to 101 atoms): 699 to 1,719 s each on 16 vCPUs (AMD EPYC, Intel Xeon).", "HSE06 levels in VASP, 4 runs (99 to 101 atoms): 200 to 294 s each on 16 vCPUs (AMD EPYC, Intel Xeon).", "r²SCAN optical spectrum in VASP, 4 runs (99 to 101 atoms): 597 to 815 s each on 16 vCPUs (AMD EPYC)."]}